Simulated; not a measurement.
{"series": "A molecule breaks one of a surface atom's bonds (the etchant: I₂; the proton's relay: none; the atom's end groups: I₃; the atom's bonds to the solid: 1; the earlier steps: 2 × HI; the kind of bond: one to the solid)", "what_changes": "the surface and its site", "about": "These values are gathered from the members' own records, and the series may have further members that aren't given here. A pair of members is compared in the methods that have both. The methods disagree on it if two put it in opposite orders, each by more than any stated margin, and it's otherwise too close to tell if one is within that margin. Signs are counted likewise. A percentage is null where the mean size is within the margin. Agreement between methods doesn't show that they're right.", "quantities": [{"quantity": "the reaction energy, in eV", "methods_and_checks": ["Plane-wave PAW DFT on slabs in VASP 6.6.1, with no zero-point terms. A learned potential proposed the structures, r²SCAN+rVV10 converged them, and any other method is a single point on those. Where 17 saddles from the same search were set against experiments, mostly for small molecules on silicon and metals, r²SCAN+rVV10's energy from the gas was off by 0.38 eV on average (70% of their mean size), and too low in 16. Against seven measured activation energies of eliminations from silanes, halodisilanes and germanes in the gas, r²SCAN+rVV10 with zero-point terms was off by 0.18 eV on average (8%), and missed our mark on the changes between like reactions (0.28 eV off, or about 100% of their mean size). On those molecules ωB97M-V (7%) and CCSD(T) (5%) met our marks. The highest step of one atom's removal didn't predict the measured activation energies of eight whole etches of Si and SiO₂, and missed our mark. Three of those, all by halogens or their atoms, had a stage for which no path to a stable product was found, and the other five were off by 0.8 eV on average (about 80%). These checks, and any counts of repeated searches, are from calculations in our DFT code, another code. The quickest 26 of 28 steps that were searched afresh in both codes had the same sort of outcome, though in one a search found only a part of the path. Their r²SCAN+rVV10 barriers and other energies differed by a mean 0.018 eV (under 2%), and by at most 0.05 eV but for two reaction energies (0.13 and 0.28 eV), whose searches probably found different products. The other 2 weren't compared. RPBE has no dispersion term, so can put a state that dispersion binds, as it does a large adsorbed molecule, far too high. The methods' agreement is therefore also counted without it."], "members": [{"member": "Si(100)-(2×1), with one H on each dimer atom; site 1; (*Si)SiI₃; bond to *Si (a back bond)", "note": "Its own record lists a doubt. A search for the etchant's first reaction there has a record of its own. Earlier steps left its group in a pit, and the value includes the relief of any strain there.", "r²SCAN+rVV10": -1.52, "HSE06-D3(BJ)": -1.17, "rev-vdW-DF2": -1.26, "RPBE": -2.16}, {"member": "Si(111), with one H on each top Si atom; site 1; (*Si)SiI₃; bond to *Si (a back bond)", "note": "Its own record lists a doubt. Earlier steps left its group in a pit, and the value includes the relief of any strain there.", "r²SCAN+rVV10": -1.69, "HSE06-D3(BJ)": -1.38, "rev-vdW-DF2": -1.41, "RPBE": -2.13}], "agreement": {"margin": 0.03, "all methods but RPBE": {"on_each_member's_sign": {"agree": 2, "disagree": 0}, "on_each_pair's_order": {"agree": 1, "disagree": 0}}, "all methods": {"on_each_member's_sign": {"agree": 2, "disagree": 0}, "on_each_pair's_order": {"agree": 0, "disagree": 0, "too_close_to_tell": 1}}, "HSE06-D3(BJ) against r²SCAN+rVV10": {"on_each_member's_sign": {"agree": 2, "disagree": 0}, "on_each_pair's_order": {"agree": 1, "disagree": 0}, "mean_difference": 0.33, "mean_absolute_difference_as_percent_of_the_mean_size": 20.6, "mean_absolute_difference_in_changes_between_members_as_percent_of_their_mean_size": 23.5}, "rev-vdW-DF2 against r²SCAN+rVV10": {"on_each_member's_sign": {"agree": 2, "disagree": 0}, "on_each_pair's_order": {"agree": 1, "disagree": 0}, "mean_difference": 0.27, "mean_absolute_difference_as_percent_of_the_mean_size": 16.8, "mean_absolute_difference_in_changes_between_members_as_percent_of_their_mean_size": 11.8}, "RPBE against r²SCAN+rVV10": {"on_each_member's_sign": {"agree": 2, "disagree": 0}, "on_each_pair's_order": {"agree": 0, "disagree": 0, "too_close_to_tell": 1}, "mean_difference": -0.54, "mean_absolute_difference_as_percent_of_the_mean_size": 33.6, "mean_absolute_difference_in_changes_between_members_as_percent_of_their_mean_size": 117.6}}}]}